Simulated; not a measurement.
{"formula": "BiMn2O5", "space_group": "Pbam", "property": "the elastic constants, and the bulk, shear and Young's moduli", "method": {"name": "small strains, starting from the crystal as relaxed in revPBE", "program": "our DFT code", "run_in": "revPBE", "as_run": ["Our DFT code strained the relaxed crystal, in revPBE."], "by_quantity": ["bulk modulus: revPBE, Hill's mean"], "in_general": "The cell is strained slightly along each independent direction, its atoms are relaxed, and the elastic constants are read from the stresses, in the ground state's own method and magnetic order. The moduli are Hill's means for a dense polycrystal at 0 K. They say how a perfect crystal gives at first, and nothing of when it yields or breaks. Our DFT code, VASP or ABINIT gives the forces and stresses, and our own scripts fit the constants to them. Outside our DFT code they also relax the atoms, and they correct VASP's stress for its cutoff."}, "notes": ["Our DFT code strained the relaxed crystal, in revPBE."], "structure": {"cell": {"a": 7.704, "b": 8.651, "c": 5.811}, "sites": [["Bi", "4g", 0.161, 0.3331, 0], ["Mn", "4e", 0, 0, 0.2615], ["Mn", "4h", 0.0964, 0.6474, 0.5], ["O", "4f", 0, 0.5, 0.2866], ["O", "4g", 0.1525, 0.0546, 0], ["O", "4h", 0.1448, 0.0721, 0.5], ["O", "8i", 0.1101, 0.7985, 0.2549]], "relaxed_in": "revPBE", "starting_structure": "a measured one from the Crystallography Open Database"}, "values": {"bulk_modulus_in_GPa": 116, "shear_modulus_in_GPa": 63, "Young's_modulus_in_GPa": 161}, "notes_on_the_results": {"notes": ["Elastic constants in GPa (atoms relaxed under strains of about 1%, x along a and y in the plane of a and b): C₁₁ = 131, C₁₂ = 87.8, C₁₃ = 60.4, C₂₂ = 262, C₂₃ = 95.6, C₃₃ = 236, C₄₄ = 68.0, C₅₅ = 67.6, C₆₆ = 60.7.", "A polycrystal, by Hill's mean: bulk modulus 116 GPa, shear modulus 63.2 GPa, Young's modulus 161 GPa, Poisson's ratio 0.27."]}, "run_times": {"this_calculation": ["Our DFT code, revPBE relaxation in a fixed cell for the elastic constants, 7 runs (64 atoms, 36 k-points, spin-polarised): from 2.1 min (4 steps) to 4.5 min (6 steps) on 16 vCPUs (AMD EPYC), summing to 23 min."]}}